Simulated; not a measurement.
{"property": "capture of carriers at a defect's level", "host": "wurtzite GaN", "formula": "GaN", "space_group": "P6_3mc", "defect": "Ge on a site of N", "symbol": "Ge_N", "level": "(+2/+1)", "series": ["Capture at the levels of Ge_N in wurtzite GaN", "Capture at the (+2/+1) level of Ge_N in wurtzite GaN, alone and with a neighbouring defect", "Capture at the (+2/+1) level of defects on a site of N in wurtzite GaN", "Capture at the (+2/+1) level of Ge on an anion's site, in several hosts"], "method": "Every value is calculated by DFT, and not measured, in our plane-wave PAW DFT code. Each is under its method's name: the screened hybrid HSE06; DD-r²SCAN, which is r²SCAN with a share of 1/ε∞ = 0.184 of unscreened exact exchange; the middle-range hybrid HISS; or plain r²SCAN, whose gap is too narrow. The cell has 156 sites, on r²SCAN's lattice, with one mean-value k-point and smooth cutoffs centred on 480 eV (HSE06 and HISS) and 510 eV (DD-r²SCAN and r²SCAN). Each charge's start came from a search of many sites, shapes and spins in r²SCAN and HSE06. HSE06 relaxed those starts. To find two states that a downhill path joins, one charge's structure is then given the other charge and relaxed. Each method relaxed both states at those spins, and followed each along the line through the minima, with closed shells kept unpolarised. Lower electronic states were searched for at both minima's structures, and not at the other points. The points take a looser SCF tolerance than the default, which moved a test's energy by under 0.2 meV. Where the carrier leaves its orbital on the defect, the difference of the two curves is extended as a straight line. Levels have Kumagai and Oba's correction (Phys. Rev. B 89, 195205), and count from that method's own band edges. The ions beyond the cell are added, as a second vibration that a point charge displaces, to the relaxation energies, Huang–Rhys factors, light, barriers and cross-sections. Cross-sections follow Alkauskas, Yan and Van de Walle (Phys. Rev. B 90, 075202), on each method's anharmonic curves. All take HSE06's electron–phonon coupling with the bands within 26 meV of the edge, uncorrected for the cell's charge, and a point charge's Sommerfeld factor at HSE06's harmonic mean mass. That analysis is by our own code. There is no spin–orbit coupling, dispersion term, vibrational entropy or narrowing of the gap by vibrations.", "lab_check": {"result": "This kind missed most of the marks that were set before it was compared with measurements. Only its levels passed. The figures are HSE06's, mostly for Si, Ge and GaN, and no gate oxide or silicon nitride was checked.", "levels": "Passed in HSE06 and DD-r²SCAN, and missed in the other two. 55 of 57 were found, and missed by 0.13 eV on average (10% of the gap), and by up to 0.67. DD-r²SCAN's missed by 0.13, HISS's by 0.18 and r²SCAN's by 0.28. Differences within a host missed by 0.14 eV, which is 90% of their mean size, though those over 0.2 eV had the right sign in 93% of pairs. The only three in oxides (Ga₂O₃ and ZnO) were all about 0.4 eV too shallow (34 to 71% of their depth). HSE06's gaps of GaN and AlN are 8% too narrow, and the other hybrids' 5 to 16% too wide. Oxides' gaps may be further off.", "relaxation_energies": "Missed. 20 were too large by 0.17 eV on average (53% of the measured mean), as an offset and not a factor, and the other hybrids' were larger still. In GaN about 0.07 eV of that comes from how the measured ones are defined. Changes within a host were good to 28%, and those over 0.1 eV had the right sign in 96% of pairs. Ten phonon energies were 37% too low, largely as they leave out the ions beyond the cell.", "light": "Missed. All 16 energies were too low, by 0.45 eV on average (17%; DD-r²SCAN's missed by 12% and HISS's by 11%) and by up to 1.3 in ZnO, though changes over 0.2 eV within a host all had the right sign. Ten widths in GaN were within 11% on average, but their order was unreliable.", "cross_sections": "Missed badly. 30 of 44 got a value. The 16 that release under three times their relaxation energy were off by a median factor of 10, and by up to 10⁵. The other 14 were off by a median factor of about 6,000, and by up to 10¹⁰ or more, nearly all too low, as were all 7 at attractive centres.", "barriers": "Missed. The cross-sections' own had a value for only 11, which missed by 0.02 eV on average, or as much as their size. Of the 16 classical barriers on the curves, 8 were under 0.1 eV, and the rest were 0.12 to 2.3 eV. So a high barrier or a small cross-section here doesn't show that the real capture is slow."}, "known_error": "A random sample, of 69 levels of 25 defects, was repeated in HSE06 in a cell about twice as large, at one k-point. In gaps over 2 eV the levels moved by 0.3% of the gap on average, the relaxation energies by 1.5% of their mean and the barriers by 5% of theirs. In narrower gaps those were 1.3%, 7% and 27%, the last mostly in a few cases. Cross-sections typically moved under twofold, but at worst by over 10⁵ (in Ge). By the later, fuller set of those repeats, about one in nine distances between the minima, and one in seven Huang–Rhys factors, moved by 10% or more. Searching 26 crossings in all coordinates changed their barriers by about 20% of their mean, and lowered 5 by over 0.1 eV. In a small cell, VASP's HSE06 repeated 172 sums of the two relaxation energies to 0.3% of their mean in the wider gaps, and to 0.5% in the narrower. In one more it ended in another electronic state, and was 55% higher. A barrier that rests on an extended curve is rough. Searching 47 defects again, with three times the random moves, found a state that was over 0.1 eV lower at 5 of their 154 stable charges (3%), all in oxides.", "definitions": "Q is the mass-weighted distance along the straight line from the higher charge's minimum (x = 0) to the lower's (x = 1). A charge's relaxation energy is its energy at the other's structure above its own minimum. Its phonon energy is from the cell's curvature along Q about that minimum, and its Huang–Rhys factor counts the phonons in its relaxation. A barrier on the curves is the least classical energy at which the two states meet, with the carrier at its band's edge. Tunnelling or a crossing off the line can make a real activation energy far lower, and a repulsive centre's field adds to it. Marcus's is (released − λ)²/4λ, for the mean relaxation energy λ, where the two are within twofold. A capture is inverted if it releases more than the final charge's relaxation energy. Light's energies are vertical ones, between the level and that band's edge. They're given where they lie in the gap and both charges keep the carrier on the defect, and don't show that it glows. A width is at half height, for a Gaussian. It takes one vibration along the line for all those in the cell, and so is narrower than they would give wherever soft and stiff ones both take part. A cross-section is for direct capture by many phonons alone, into one final structure, and is the coefficient over √(3kT/m), with the density-of-states mass. It leaves out capture through excited or hydrogen-like states, other vibrations, Auger capture and light, so a real one can be far larger. The carrier is taken to be in its band, though many oxides trap holes by themselves. A host's atom between the sites, with an empty site beside it, has sometimes just swung aside by about 1 Å, with its bonds whole. A small v is a vacancy.", "notes_with_values_in_HSE06_unless_they_name_another_method": ["Some of these results are doubtful; see the notes after them."], "band_gap_eV": {"HSE06": 3.21, "DD-r²SCAN": 3.69, "HISS": 4.06, "r²SCAN": 2.36}, "level_above_valence_band_eV": {"HSE06": 0.87, "DD-r²SCAN": 1.04, "HISS": 1.15, "r²SCAN": 0.33}, "distance_between_the_minima_u½Å": {"HSE06": 1.79, "DD-r²SCAN": 1.76, "HISS": 1.83, "r²SCAN": 1.63}, "longest_move_of_an_atom_Å": {"HSE06": 0.1, "DD-r²SCAN": 0.1, "HISS": 0.11, "r²SCAN": 0.11}, "part_of_each_relaxation_energy_from_ions_beyond_the_cell_eV": 0.14, "states": [{"charge": 2, "net_spin_μB": 3, "structure_in_HSE06": "One Ge lies on a 4-fold site of N, with 4 Ga at 2.39 to 2.41 Å.", "relaxation_energy_eV": {"HSE06": 0.52, "DD-r²SCAN": 0.53, "HISS": 0.58, "r²SCAN": 0.45}, "phonon_energy_meV": {"HSE06": 31, "DD-r²SCAN": 32, "HISS": 33, "r²SCAN": 30}, "Huang_Rhys_factor": {"HSE06": 14.0, "DD-r²SCAN": 14.0, "HISS": 15.0, "r²SCAN": 12.0}}, {"charge": 1, "net_spin_μB": 2, "structure_in_HSE06": "One Ge lies on a 4-fold site of N, with 4 Ga at 2.28 to 2.39 Å.", "relaxation_energy_eV": {"HSE06": 0.57, "DD-r²SCAN": 0.58, "HISS": 0.65, "r²SCAN": 0.49}, "phonon_energy_meV": {"HSE06": 34, "DD-r²SCAN": 35, "HISS": 36, "r²SCAN": 36}, "Huang_Rhys_factor": {"HSE06": 14.0, "DD-r²SCAN": 14.0, "HISS": 15.0, "r²SCAN": 11.0}}], "electron_capture": {"reaction": "Ge_N(+2) + e⁻ → Ge_N(+1)", "centre": "attractive", "energy_released_eV": {"HSE06": 2.35, "DD-r²SCAN": 2.65, "HISS": 2.91, "r²SCAN": 2.03}, "barrier_rests_on_an_extended_curve_in": "HSE06, DD-r²SCAN, HISS and r²SCAN", "Marcus's_barrier_eV": {"HSE06": 1.48, "DD-r²SCAN": 1.97, "HISS": 2.14, "r²SCAN": 1.3}, "emitted_light_eV": {"HSE06": 1.77, "DD-r²SCAN": 2.06, "HISS": 2.26, "r²SCAN": 1.54}, "its_width_at_0_K_eV": {"HISS": 0.4}, "absorbed_light_that_frees_the_carrier_eV": {"HSE06": 2.87, "DD-r²SCAN": 3.17, "HISS": 3.49}, "doubts_on_the_cross_section": "In HSE06 the capture releases over three times its relaxation energy, where one vibration gives far too little, and other routes usually take over. The coupling along the line is very weak, as it is where symmetry forbids it, so other vibrations, or a band just past the edge, may carry the capture. An attractive centre often captures much faster through its hydrogen-like states.", "direct_multiphonon_cross_section_at_300_K_cm²": {"HSE06": "under 1e-24", "DD-r²SCAN": "under 1e-24", "HISS": "under 1e-24", "r²SCAN": "under 1e-24"}, "in_HSE06": {"coupling_eV_per_u½Å": 0.0012, "coupling_taken_at": "Ge_N(+1)", "Sommerfeld_factor_at_300_K": 15.0}}, "hole_capture": {"reaction": "Ge_N(+1) + h⁺ → Ge_N(+2)", "centre": "repulsive", "energy_released_eV": {"HSE06": 0.87, "DD-r²SCAN": 1.04, "HISS": 1.15, "r²SCAN": 0.33}, "barrier_on_the_curves_eV": {"HSE06": 0.07, "r²SCAN": 0.01}, "Marcus's_barrier_eV": {"HSE06": 0.05, "DD-r²SCAN": 0.11, "HISS": 0.12, "r²SCAN": 0.01}, "emitted_light_eV": {"HSE06": 0.34, "DD-r²SCAN": 0.52, "HISS": 0.56}, "its_width_at_0_K_eV": {"DD-r²SCAN": 0.37, "HISS": 0.39}, "absorbed_light_that_frees_the_carrier_eV": {"HSE06": 1.44, "DD-r²SCAN": 1.63, "HISS": 1.8, "r²SCAN": 0.83}, "direct_multiphonon_cross_section_at_300_K_cm²": {"HSE06": 2.4e-18, "DD-r²SCAN": 6.3e-19, "HISS": 4.9e-19}, "its_range_among_the_hybrids_in_decades": 0.7, "in_HSE06": {"coupling_eV_per_u½Å": 0.053, "coupling_taken_at": "Ge_N(+1)", "Sommerfeld_factor_at_300_K": 0.0056, "coefficient_at_300_K_cm³_per_s": 2.4e-11, "cross_section_cm²": {"150 K": 2.9e-19, "450 K": 7.2e-18}, "its_activation_energy_near_300_K_eV": 0.07}}, "agreement_between_methods": {"the_level_lies": {"in the gap's lower half": "HSE06, DD-r²SCAN, HISS and r²SCAN"}, "the_lower_barrier_on_the_curves_is": {"the hole's": "HSE06, DD-r²SCAN, HISS and r²SCAN"}, "the_electron's_capture_is": {"inverted": "HSE06, DD-r²SCAN, HISS and r²SCAN"}, "the_hole's_capture_is": {"inverted": "HSE06, DD-r²SCAN and HISS", "not inverted": "r²SCAN"}, "range_of_λ_among_the_hybrids_as_percent_of_its_mean": 12}, "atoms_in_HSE06": {"orbital_that_takes_the_carrier": "By Löwdin's projections at x = 0.5 and one k-point, which can make like atoms differ, it has 43% on Ge1 (mostly p), 9% on Ga3 (mostly p), 7% on Ga2 (mostly p), 7% on N3 (mostly p) and 6% on N2 (mostly p), and 6% on the half of the atoms that is furthest from the defect.", "bonds_and_near_distances_that_change_most_Å_from_+2_to_+1": ["Ga3–Ge1 2.397 → 2.278", "Ga2–Ge1 2.396 → 2.288", "Ga6–N3 1.963 → 1.918", "N2–Ga5 1.962 → 1.919", "Ga3–N5 1.900 → 1.942", "Ga3–N4 1.899 → 1.940"], "columns": "atom | place at x = 0, in Å from the defect's middle | move to x = 1, in Å | moments at x = 0 and 1, in μB | Bader charges likewise", "nearest_atoms": ["Ge1 | 0.00 0.00 0.00 | -0.02 -0.02 0.06 | 1.15 0.73 | -0.24 -0.49", "Ga1 | 1.93 1.11 0.88 | -0.03 -0.01 -0.02 | 0.16 0.16 | 1.47 1.45", "Ga2 | -1.94 1.11 0.87 | 0.08 0.02 -0.06 | 0.16 0.08 | 1.47 1.41", "Ga3 | -0.01 -2.23 0.87 | 0.06 0.07 -0.05 | 0.16 0.06 | 1.47 1.40", "Ga4 | 0.00 0.00 -2.41 | -0.01 0.00 0.08 | 0.14 0.15 | 1.51 1.48", "N1 | 0.00 -1.90 -2.58 | 0.00 0.00 0.00 | 0.08 0.07 | -1.66 -1.66", "N2 | -1.63 2.81 0.08 | -0.04 0.07 0.00 | 0.07 0.00 | -1.65 -1.68", "N3 | 1.62 -2.82 0.09 | 0.04 -0.07 0.00 | 0.07 0.00 | -1.65 -1.68", "N4 | -1.63 -2.81 0.08 | 0.01 -0.01 0.01 | 0.07 0.04 | -1.65 -1.67", "N5 | -0.01 -1.88 2.74 | 0.01 -0.02 0.00 | 0.07 0.04 | -1.66 -1.67", "Ga5 | -3.23 3.74 0.73 | -0.01 0.01 0.00 | 0.01 0.00 | 1.69 1.69", "Ga6 | 1.63 -4.67 0.73 | 0.01 -0.02 0.00 | 0.01 0.00 | 1.69 1.69"]}, "curves_in_HSE06": {"columns": "x | Q in u½Å | the cell's energy in eV above its own minimum, of Ge_N(+2) | of Ge_N(+1). Brackets mark a point that the curve leaves out, as one charge's electrons are changing their state there or before it, and a dash one that wasn't obtained.", "points": ["-2.78 | -4.99 | 2.581 | –", "-2.00 | -3.59 | 1.387 | –", "-1.29 | -2.31 | 0.591 | –", "-0.61 | -1.10 | 0.136 | (0.844)", "0.00 | 0.00 | 0.000 | (0.428)", "0.25 | 0.45 | 0.023 | 0.248", "0.50 | 0.90 | 0.094 | 0.111", "0.75 | 1.35 | 0.213 | 0.028", "1.00 | 1.79 | 0.380 | 0.000", "1.56 | 2.79 | 0.931 | 0.145", "2.13 | 3.82 | 1.752 | 0.607", "2.70 | 4.85 | (2.770) | 1.405", "3.30 | 5.92 | – | 2.603"]}, "host_crystal": {"primitive_cell_Å": ["3.1839 0.0000 0.0000", "-1.5920 2.7574 0.0000", "0.0000 0.0000 5.1846"], "supercell_matrix": [[3, -1, 1], [-2, -3, 2], [1, -2, -2]], "nearest_image_Å": 12.6, "means_over_directions_in_r²SCAN": {"optical_permittivity": 5.43, "static_permittivity": 9.95, "mean_longitudinal_optical_phonon_meV": 91}, "masses_of_one_band_and_valley_in_HSE06": {"electron": {"density_of_states": 0.2, "harmonic_mean": 0.2}, "hole": {"density_of_states": 1.4, "harmonic_mean": 0.51}}}, "notes_on_the_results": {"notes_with_values_in_HSE06_unless_they_name_another_method": ["This Ge_N(+1) lies 0.03 eV above the lowest that was found at that charge. The level between the two charges' lowest states is at 0.84 eV from the valence band's edge.", "In HSE06, DD-r²SCAN and r²SCAN the carrier changes its orbital on the defect between the minima. The curves keep to one orbital, so barriers beyond that change are less sure."]}, "run_times": ["HSE06 relaxation and search for lower electronic states in our DFT code, 3 runs (156 atoms): 22 to 40 s each on one H100.", "HSE06 in our DFT code: both charges' relaxations, the points of both curves, and the searches for lower electronic states (156 atoms): 206 s on one H100.", "HSE06 relaxation of the perfect supercell, and band edges in the primitive cell, in our DFT code (156 atoms): 19 s on one H200.", "HSE06 electron–phonon couplings with the band edges in our DFT code (156 atoms): 156 s on one H100.", "DD-r²SCAN in our DFT code: both charges' relaxations, the points of both curves, and the searches for lower electronic states (156 atoms): 281 s on one H100.", "DD-r²SCAN relaxation of the perfect supercell, and band edges in the primitive cell, in our DFT code (156 atoms): 17 s on one H200.", "HISS in our DFT code: both charges' relaxations, the points of both curves, and the searches for lower electronic states (156 atoms): 275 s on one H100.", "HISS relaxation of the perfect supercell, and band edges in the primitive cell, in our DFT code (156 atoms): 28 s on one H200.", "r²SCAN in our DFT code: both charges' relaxations, the points of both curves, and the searches for lower electronic states (156 atoms): 650 s on 32 vCPUs (AMD EPYC).", "r²SCAN relaxation of the perfect supercell, and band edges in the primitive cell, in our DFT code (156 atoms): 12 s on one H200."]}